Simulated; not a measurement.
{"formula": "Zr2FePdBi2", "space_group": "I-42d", "property": "surface energy and band edges", "of": {"face": "(1 0 1)", "terminations": ["ZrBi, with Pd at 0.71 Å beneath it as cut", "Pd, with ZrBi at 0.78 Å beneath it as cut"]}, "method": {"name": "r²SCAN on a slab, with HSE06 for the band edges that are marked so", "program": "dft", "known_error": "We haven't tested such a face's values against measurement."}, "notes": ["The slab has no spin, so any moment that Fe would take up at the face is left out.", "The surface stress is rough: in our test on one face of a metal, it went from 0.8 to 1.9 N/m with the mesh and the thickness.", "The slab's two sides differ, so its energy and stress are their means, and any pair of numbers is in the order of the terminations.", "The slab is bare and stoichiometric. A learned potential (PET-OMat) chose its cut and starting positions, from which r²SCAN relaxed it, with its middle held. A reconstruction may have been missed.", "The remaining notes are on the crystal's structure and ground state.", "r²SCAN puts the magnetic metals Cr, Fe and Co too low in energy beside many of their compounds, so one that has been made can seem unstable, most of all where that element is among its competing phases."], "caution": "Some of these results are doubtful; see the notes after them.", "structure": {"cell": {"a": 6.357, "c": 12.594}, "sites": [["Zr", "8d", 0.2371, 0.25, 0.125], ["Fe", "4a", 0, 0, 0], ["Pd", "4b", 0, 0, 0.5], ["Bi", "8d", 0.7626, 0.25, 0.125]], "relaxed_in": "r²SCAN", "starting_structure": "a calculated one from the Open Quantum Materials Database", "slab": {"atoms": 36, "thickness_A": 17.0, "surface_cell": {"a": 6.36, "b": 7.74, "gamma": 114.3}}}, "values": {"mean_surface_energy_J_per_m2": 1.43, "ionisation_energy_eV": null, "electron_affinity_eV": null, "mean_tensile_surface_stress_averaged_over_directions_N_per_m": 1.0, "outer_atoms_move_out_from_slab_middle_A": [{"Zr": -0.32, "Bi": 0.06}, {"Pd": -0.11}]}, "ground_state": {"method": "r²SCAN", "program": "dft", "energy_above_hull_meV_per_atom": 54, "magnetic_order": "none"}, "notes_on_the_results": {"notes": ["Once relaxed, the slab seems to have an electric field inside, which tilts its levels from one face to the other. So its levels are unreliable, and aren't given as values.", "The slab has no gap, because its faces have states of their own or charge passes between them. Moments or a larger reconstruction could open a gap and lower the energy.", "The cut breaks 13.4 Zr–Bi (3.15 to 3.34 Å), 6.7 Pd–Bi (2.79 Å), 6.7 Zr–Pd (2.79 Å), 2.2 Fe–Bi (2.70 Å) and 2.2 Zr–Fe (2.70 Å) bonds per nm², for the two new faces together.", "The values leave out spin–orbit coupling, which takes the crystal's gap from 0.78 to 0.76 eV, and can move both band edges.", "Another cut of this face gives 1.43 J/m², as the mean of its two sides.", "Another cut of this face gives 1.45 J/m².", "The remaining notes are on the crystal's structure and ground state.", "Spin–orbit coupling narrows the gap in r²SCAN little, if at all. In our tests on such compounds of Pb, Bi or Po, that gap was typically 20 to 30% narrower than HSE06's, which may itself be too wide."]}, "run_times": {"this_property": ["The learned potential PET-OMat, first guess at the structure, which DFT may not use (12 atoms): 7 s on 4 vCPUs (AMD EPYC).", "The learned potential PET-OMat, screening and relaxations of candidate slabs, 4 runs (at most 128 atoms): from 31 s (1 face) to 4.0 min (12 faces) on 16 vCPUs (AMD EPYC), summing to 6.7 min.", "r²SCAN relaxation in a fixed cell, 16 runs (cell with vacuum): from 25 s (24 atoms, 16 k-points, 6 steps) to 8.0 min (72 atoms, 20 k-points, 5 steps) on 16 vCPUs, summing to 35 min.", "r²SCAN single point, 28 runs: from 24 s (24 atoms, 12 k-points, cell with vacuum) to 9.8 min (72 atoms, 35 k-points, cell with vacuum) on 16 vCPUs, summing to 68 min.", "r²SCAN single point, 6 runs: from 48 s (12 atoms, 128 k-points) to 2.0 min (24 atoms, 16 k-points, cell with vacuum) on 4 vCPUs (Intel Xeon), summing to 8.9 min.", "r²SCAN single point with band energies, 3 runs (cell with vacuum): from 3.1 min (72 atoms, 10 k-points, bands at 14 k-points) to 8.1 min (72 atoms, 35 k-points, bands at 17 k-points) on 16 vCPUs (Intel Xeon), summing to 16 min.", "r²SCAN single point with band energies (12 atoms, 75 k-points, bands at 1 k-point): 28 s on 4 vCPUs (Intel Xeon).", "HSE06 single point with band energies (12 atoms, 75 k-points, bands at 3 k-points): 66 s on 16 vCPUs (Intel Xeon).", "HSE06 single point, 6 runs (cell with vacuum): from 3.9 min (24 atoms, 16 k-points) to 9.5 min (48 atoms, 6 k-points) on 16 vCPUs (Intel Xeon), summing to 40 min.", "Together these used 45 vCPU-hours.", "These runs were for 6 cuts of its faces together."]}}